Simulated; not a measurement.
{"material": "amorphous Ga₀.₉Nb₀.₁O₁.₆ on GaN", "family": "amorphous insulators on GaN and silicon carbide", "design": {"channel": "GaN", "host": "Ga", "guest": "Nb", "share": 0.1, "nitrogen": 0}, "what": "one periodic stack of amorphous Ga₀.₉Nb₀.₁O₁.₆ and GaN(0001), with two interfaces", "formula": "Ga163Nb5H18N120O86", "method": "Quenched from the melt with the learned potential PET-MAD, and partly relaxed in r²SCAN with the channel's inner planes held. The barriers use this stack's line-up, HSE06 edges for the channel, and dielectric-dependent PBE0 edges for the vibrating glass. The channel is two mirrored halves, whose backs are capped with hydrogen and face each other across a gap.", "check_against_measurements": {"summary": "Barriers for holes were compared with 18 photoemission values from three groups, mostly of simple oxides on GaN. A change of insulator within one group's values was 0.63 eV off, against 1.03 eV for predicting no change, but among the metal oxides alone it was hardly better than predicting no change. Barriers for electrons failed the same check (1.6 eV off, no better than no change), and oxynitrides, the interface's own dipole and the other properties are unchecked.", "properties": {"barrier for holes": {"bar": "missed, with an error in a change of 0.63 eV, where 0.5 was allowed and predicting no change gives 1.03", "least_change_taken_as_resolved": "0.65 eV"}}, "failed": {"barrier for electrons": "an error in a change of 1.63 eV, against a bar of 0.50 and 1.60 for predicting no change"}}, "known_limit": "Against 12 measured cases on GaN and SiC, ten of this method's conduction edges were within about 0.8 eV, as often high as low. MgO's was about 3 eV too low, and that of an oxide of Al and Ti 1.5 eV too high. So a change in the barrier for electrons between insulators was no better than predicting none.", "caveats": ["By our own rule, a cell is partly crystallised if its cations' strongest Bragg peak is over half a perfect crystal's. Glassy ones have 0.15 to 0.4 of it, and some lie between.", "The hybrid's gaps of these glasses can miss those of real films by about 2 eV either way. Silica's is 9.9 eV against a measured 8.9 (Afanas'ev and Stesmans, 2000), and MgO's barriers on GaN are 2.3 eV for holes and 0.1 for electrons, against a measured 1.2 and 2.8 (Supardan and colleagues, 2019)."], "against_photoemission": "This very pair wasn't compared. In the check's Ga₂O₃ on GaN, the insulator's conduction edge over the channel's valence edge is 0.38 eV below one group's measured value, and the barrier for holes is within 0.1 eV of one group's measured value. This design may miss by another amount.", "quench_ps": 14.1, "partly_crystallised": false, "strongest_bragg_peak_of_the_cations": 0.179, "barriers_ev": {"electrons": 0.451, "holes": 1.53}, "r2scan_gap_at_one_k_point_ev": 2.309, "largest_force_left_ev_angstrom": 0.116, "structure_from_learned_potential": {"lattice_angstrom": [[9.567, 5.524, 0.0], [-9.567, 5.524, 0.0], [0.0, 0.0, 46.0]], "sites_fractional": [["Ga", 0.9971, 0.4934, 0.6104], ["Ga", 0.1661, 0.8315, 0.6086], ["Ga", 0.9984, 0.0013, 0.6117], ["Ga", 0.1636, 0.3309, 0.6064], ["Ga", 0.332, 0.6642, 0.6109], ["Ga", 0.3325, 0.1634, 0.6068], ["Ga", 0.4961, 0.4998, 0.6107], ["Ga", 0.6671, 0.8297, 0.6093], ["Ga", 0.4999, 0.0006, 0.6103], ["Ga", 0.6701, 0.3356, 0.6125], ["Ga", 0.829, 0.6626, 0.612], ["Ga", 0.8309, 0.1622, 0.6083], ["N", 0.1638, 0.6617, 0.5965], ["N", 0.3334, 0.9978, 0.5948], ["N", 0.1658, 0.1639, 0.5948], ["N", 0.3317, 0.5, 0.5951], ["N", 0.499, 0.8324, 0.5971], ["N", 0.5022, 0.3342, 0.5972], ["N", 0.6635, 0.6615, 0.596], ["N", 0.8311, 0.997, 0.595], ["N", 0.6659, 0.1677, 0.5963], ["N", 0.8345, 0.4998, 0.5967], ["N", 0.9967, 0.8311, 0.5976], ["N", 0.9963, 0.3296, 0.5949], ["Ga", 0.1663, 0.6654, 0.5539], ["Ga", 0.3337, 0.9995, 0.5529], ["Ga", 0.1657, 0.1654, 0.5529], ["Ga", 0.334, 0.5008, 0.5532], ["Ga", 0.5001, 0.8333, 0.5541], ["Ga", 0.5015, 0.3343, 0.5541], ["Ga", 0.6666, 0.6656, 0.5538], ["Ga", 0.8334, 0.9995, 0.5533], ["Ga", 0.6664, 0.1672, 0.5539], ["Ga", 0.8334, 0.4998, 0.5543], ["Ga", 0.9988, 0.8329, 0.5545], ["Ga", 0.9991, 0.3331, 0.5529], ["N", 0.0, 0.5, 0.5396], ["N", 0.1667, 0.8333, 0.5396], ["N", 0.0, 0.0, 0.5396], ["N", 0.1667, 0.3333, 0.5396], ["N", 0.3333, 0.6667, 0.5396], ["N", 0.3333, 0.1667, 0.5396], ["N", 0.5, 0.5, 0.5396], ["N", 0.6667, 0.8333, 0.5396], ["N", 0.5, 0.0, 0.5396], ["N", 0.6667, 0.3333, 0.5396], ["N", 0.8333, 0.6667, 0.5396], ["N", 0.8333, 0.1667, 0.5396], ["Ga", 0.0, 0.5, 0.497], ["Ga", 0.1667, 0.8333, 0.497], ["Ga", 0.0, 0.0, 0.497], ["Ga", 0.1667, 0.3333, 0.497], ["Ga", 0.3333, 0.6667, 0.497], ["Ga", 0.3333, 0.1667, 0.497], ["Ga", 0.5, 0.5, 0.497], ["Ga", 0.6667, 0.8333, 0.497], ["Ga", 0.5, 0.0, 0.497], ["Ga", 0.6667, 0.3333, 0.497], ["Ga", 0.8333, 0.6667, 0.497], ["Ga", 0.8333, 0.1667, 0.497], ["N", 0.1667, 0.6667, 0.4831], ["N", 0.3333, 1.0, 0.4831], ["N", 0.1667, 0.1667, 0.4831], ["N", 0.3333, 0.5, 0.4831], ["N", 0.5, 0.8333, 0.4831], ["N", 0.5, 0.3333, 0.4831], ["N", 0.6667, 0.6667, 0.4831], ["N", 0.8333, 1.0, 0.4831], ["N", 0.6667, 0.1667, 0.4831], ["N", 0.8333, 0.5, 0.4831], ["N", 0.0, 0.8333, 0.4831], ["N", 1.0, 0.3333, 0.4831], ["Ga", 0.1667, 0.6667, 0.4406], ["Ga", 0.3333, 1.0, 0.4406], ["Ga", 0.1667, 0.1667, 0.4406], ["Ga", 0.3333, 0.5, 0.4406], ["Ga", 0.5, 0.8333, 0.4406], ["Ga", 0.5, 0.3333, 0.4406], ["Ga", 0.6667, 0.6667, 0.4406], ["Ga", 0.8333, 1.0, 0.4406], ["Ga", 0.6667, 0.1667, 0.4406], ["Ga", 0.8333, 0.5, 0.4406], ["Ga", 0.0, 0.8333, 0.4406], ["Ga", 1.0, 0.3333, 0.4406], ["N", 0.0, 0.5, 0.4267], ["N", 0.1667, 0.8333, 0.4267], ["N", 0.0, 0.0, 0.4267], ["N", 0.1667, 0.3333, 0.4267], ["N", 0.3333, 0.6667, 0.4267], ["N", 0.3333, 0.1667, 0.4267], ["N", 0.5, 0.5, 0.4267], ["N", 0.6667, 0.8333, 0.4267], ["N", 0.5, 0.0, 0.4267], ["N", 0.6667, 0.3333, 0.4267], ["N", 0.8333, 0.6667, 0.4267], ["N", 0.8333, 0.1667, 0.4267], ["Ga", 0.0, 0.5, 0.3841], ["Ga", 0.1667, 0.8333, 0.3841], ["Ga", 0.0, 0.0, 0.3841], ["Ga", 0.1667, 0.3333, 0.3841], ["Ga", 0.3333, 0.6667, 0.3841], ["Ga", 0.3333, 0.1667, 0.3841], ["Ga", 0.5, 0.5, 0.3841], ["Ga", 0.6667, 0.8333, 0.3841], ["Ga", 0.5, 0.0, 0.3841], ["Ga", 0.6667, 0.3333, 0.3841], ["Ga", 0.8333, 0.6667, 0.3841], ["Ga", 0.8333, 0.1667, 0.3841], ["N", 0.1667, 0.6667, 0.3702], ["N", 0.3333, 1.0, 0.3702], ["N", 0.1667, 0.1667, 0.3702], ["N", 0.3333, 0.5, 0.3702], ["N", 0.5, 0.8333, 0.3702], ["N", 0.5, 0.3333, 0.3702], ["N", 0.6667, 0.6667, 0.3702], ["N", 0.8333, 1.0, 0.3702], ["N", 0.6667, 0.1667, 0.3702], ["N", 0.8333, 0.5, 0.3702], ["N", 0.0, 0.8333, 0.3702], ["N", 1.0, 0.3333, 0.3702], ["H", 0.3333, 1.0, 0.348], ["H", 0.1667, 0.1667, 0.348], ["H", 0.3333, 0.5, 0.348], ["H", 0.5, 0.8333, 0.348], ["H", 0.6667, 0.6667, 0.348], ["H", 0.6667, 0.1667, 0.348], ["H", 0.8333, 0.5, 0.348], ["H", 0.0, 0.8333, 0.348], ["H", 1.0, 0.3333, 0.348], ["Ga", 0.9988, 0.4974, 0.9983], ["Ga", 0.1637, 0.8276, 0.9999], ["Ga", 0.0048, 0.0027, 0.0005], ["Ga", 0.1687, 0.3342, 0.999], ["Ga", 0.3366, 0.6613, 0.9997], ["Ga", 0.3347, 0.163, 0.9983], ["Ga", 0.5, 0.4975, 0.0017], ["Ga", 0.6702, 0.8346, 0.9987], ["Ga", 0.4984, 0.9949, 0.0013], ["Ga", 0.6677, 0.3329, 0.0034], ["Ga", 0.8337, 0.6684, 1.0], ["Ga", 0.8347, 0.1689, 0.997], ["N", 0.1683, 0.6621, 0.0133], ["N", 0.3303, 0.9966, 0.0137], ["N", 0.1723, 0.1694, 0.013], ["N", 0.3325, 0.4972, 0.0146], ["N", 0.5013, 0.8294, 0.0137], ["N", 0.4972, 0.3287, 0.0142], ["N", 0.6671, 0.6656, 0.0139], ["N", 0.8374, 0.005, 0.0132], ["N", 0.6668, 0.162, 0.0139], ["N", 0.836, 0.503, 0.0142], ["N", 0.0015, 0.8337, 0.0142], ["N", 0.0011, 0.333, 0.0128], ["Ga", 0.1669, 0.6657, 0.0558], ["Ga", 0.3325, 0.9999, 0.0562], ["Ga", 0.1678, 0.1674, 0.0559], ["Ga", 0.3326, 0.4998, 0.0566], ["Ga", 0.5003, 0.8324, 0.0562], ["Ga", 0.4988, 0.3323, 0.0567], ["Ga", 0.6672, 0.6671, 0.0563], ["Ga", 0.8338, 0.0012, 0.0556], ["Ga", 0.6675, 0.1653, 0.0564], ["Ga", 0.835, 0.5015, 0.0565], ["Ga", 0.0004, 0.8335, 0.0564], ["Ga", 1.0, 0.3332, 0.0555], ["N", 0.0, 0.5, 0.0704], ["N", 0.1667, 0.8333, 0.0704], ["N", 0.0, 0.0, 0.0704], ["N", 0.1667, 0.3333, 0.0704], ["N", 0.3333, 0.6667, 0.0704], ["N", 0.3333, 0.1667, 0.0704], ["N", 0.5, 0.5, 0.0704], ["N", 0.6667, 0.8333, 0.0704], ["N", 0.5, 0.0, 0.0704], ["N", 0.6667, 0.3333, 0.0704], ["N", 0.8333, 0.6667, 0.0704], ["N", 0.8333, 0.1667, 0.0704], ["Ga", 0.0, 0.5, 0.1129], ["Ga", 0.1667, 0.8333, 0.1129], ["Ga", 0.0, 0.0, 0.1129], ["Ga", 0.1667, 0.3333, 0.1129], ["Ga", 0.3333, 0.6667, 0.1129], ["Ga", 0.3333, 0.1667, 0.1129], ["Ga", 0.5, 0.5, 0.1129], ["Ga", 0.6667, 0.8333, 0.1129], ["Ga", 0.5, 0.0, 0.1129], ["Ga", 0.6667, 0.3333, 0.1129], ["Ga", 0.8333, 0.6667, 0.1129], ["Ga", 0.8333, 0.1667, 0.1129], ["N", 0.1667, 0.6667, 0.1268], ["N", 0.3333, 1.0, 0.1268], ["N", 0.1667, 0.1667, 0.1268], ["N", 0.3333, 0.5, 0.1268], ["N", 0.5, 0.8333, 0.1268], ["N", 0.5, 0.3333, 0.1268], ["N", 0.6667, 0.6667, 0.1268], ["N", 0.8333, 1.0, 0.1268], ["N", 0.6667, 0.1667, 0.1268], ["N", 0.8333, 0.5, 0.1268], ["N", 0.0, 0.8333, 0.1268], ["N", 1.0, 0.3333, 0.1268], ["Ga", 0.1667, 0.6667, 0.1694], ["Ga", 0.3333, 1.0, 0.1694], ["Ga", 0.1667, 0.1667, 0.1694], ["Ga", 0.3333, 0.5, 0.1694], ["Ga", 0.5, 0.8333, 0.1694], ["Ga", 0.5, 0.3333, 0.1694], ["Ga", 0.6667, 0.6667, 0.1694], ["Ga", 0.8333, 1.0, 0.1694], ["Ga", 0.6667, 0.1667, 0.1694], ["Ga", 0.8333, 0.5, 0.1694], ["Ga", 0.0, 0.8333, 0.1694], ["Ga", 1.0, 0.3333, 0.1694], ["N", 0.0, 0.5, 0.1833], ["N", 0.1667, 0.8333, 0.1833], ["N", 0.0, 0.0, 0.1833], ["N", 0.1667, 0.3333, 0.1833], ["N", 0.3333, 0.6667, 0.1833], ["N", 0.3333, 0.1667, 0.1833], ["N", 0.5, 0.5, 0.1833], ["N", 0.6667, 0.8333, 0.1833], ["N", 0.5, 0.0, 0.1833], ["N", 0.6667, 0.3333, 0.1833], ["N", 0.8333, 0.6667, 0.1833], ["N", 0.8333, 0.1667, 0.1833], ["Ga", 0.0, 0.5, 0.2258], ["Ga", 0.1667, 0.8333, 0.2258], ["Ga", 0.0, 0.0, 0.2258], ["Ga", 0.1667, 0.3333, 0.2258], ["Ga", 0.3333, 0.6667, 0.2258], ["Ga", 0.3333, 0.1667, 0.2258], ["Ga", 0.5, 0.5, 0.2258], ["Ga", 0.6667, 0.8333, 0.2258], ["Ga", 0.5, 0.0, 0.2258], ["Ga", 0.6667, 0.3333, 0.2258], ["Ga", 0.8333, 0.6667, 0.2258], ["Ga", 0.8333, 0.1667, 0.2258], ["N", 0.1667, 0.6667, 0.2398], ["N", 0.3333, 1.0, 0.2398], ["N", 0.1667, 0.1667, 0.2398], ["N", 0.3333, 0.5, 0.2398], ["N", 0.5, 0.8333, 0.2398], ["N", 0.5, 0.3333, 0.2398], ["N", 0.6667, 0.6667, 0.2398], ["N", 0.8333, 1.0, 0.2398], ["N", 0.6667, 0.1667, 0.2398], ["N", 0.8333, 0.5, 0.2398], ["N", 0.0, 0.8333, 0.2398], ["N", 1.0, 0.3333, 0.2398], ["H", 0.3333, 1.0, 0.2619], ["H", 0.1667, 0.1667, 0.2619], ["H", 0.3333, 0.5, 0.2619], ["H", 0.5, 0.8333, 0.2619], ["H", 0.6667, 0.6667, 0.2619], ["H", 0.6667, 0.1667, 0.2619], ["H", 0.8333, 0.5, 0.2619], ["H", 0.0, 0.8333, 0.2619], ["H", 1.0, 0.3333, 0.2619], ["O", 0.1842, 0.011, 0.7996], ["Ga", 0.8779, 0.5507, 0.8801], ["Ga", 0.3064, 0.3072, 0.6612], ["O", 0.031, 0.8155, 0.7459], ["O", 0.3321, 0.9053, 0.9127], ["O", 0.3122, 0.3731, 0.6974], ["O", 0.5105, 0.5501, 0.7577], ["O", 0.6236, 0.7827, 0.8582], ["O", 0.209, 0.845, 0.6476], ["O", 0.7151, 0.9275, 0.8021], ["O", 0.8339, 0.1582, 0.6493], ["O", 0.1526, 0.7863, 0.9597], ["O", 0.9371, 0.9124, 0.8488], ["O", 0.858, 0.0782, 0.8651], ["O", 0.5911, 0.1759, 0.9158], ["O", 0.7441, 0.7551, 0.7484], ["Ga", 0.1602, 0.1426, 0.778], ["O", 0.6954, 0.8476, 0.9601], ["O", 0.5289, 0.6141, 0.9082], ["Ga", 0.1174, 0.5265, 0.7342], ["Ga", 0.8999, 0.4299, 0.8197], ["O", 0.8037, 0.0073, 0.7445], ["O", 0.3408, 0.8609, 0.8031], ["Ga", 0.4416, 0.198, 0.7339], ["O", 0.066, 0.3659, 0.849], ["Ga", 0.3594, 0.7497, 0.7753], ["Ga", 0.8273, 0.162, 0.7214], ["O", 0.3176, 0.1574, 0.648], ["O", 0.8497, 0.2126, 0.9569], ["O", 0.2044, 0.7062, 0.7522], ["O", 0.1578, 0.3259, 0.6467], ["Ga", 0.6541, 0.538, 0.7409], ["O", 0.5038, 0.0311, 0.8504], ["Ga", 0.8231, 0.114, 0.787], ["O", 0.8178, 0.2317, 0.8187], ["O", 0.3536, 0.471, 0.8559], ["Ga", 0.1155, 0.2558, 0.8277], ["Ga", 0.3321, 0.3042, 0.8721], ["O", 0.7235, 0.4226, 0.82], ["O", 0.8012, 0.2256, 0.7576], ["Ga", 0.6214, 0.7398, 0.7783], ["O", 0.323, 0.6591, 0.6511], ["O", 0.8453, 0.8588, 0.9051], ["O", 0.5239, 0.8101, 0.7548], ["Ga", 0.4303, 0.0765, 0.9358], ["O", 0.2132, 0.498, 0.9089], ["Ga", 0.7984, 0.3919, 0.7563], ["O", 0.0101, 0.6539, 0.6829], ["Ga", 0.8812, 0.2538, 0.8665], ["O", 0.1831, 0.4117, 0.7498], ["O", 0.791, 0.621, 0.6511], ["O", 0.0276, 0.6966, 0.9036], ["Ga", 0.171, 0.2663, 0.7242], ["O", 0.7433, 0.3013, 0.867], ["O", 0.9935, 0.0236, 0.6502], ["O", 0.9858, 0.544, 0.8514], ["O", 0.9993, 0.1364, 0.7986], ["Ga", 0.001, 0.311, 0.6662], ["O", 0.6154, 0.3424, 0.7407], ["Ga", 0.2114, 0.5155, 0.8694], ["O", 0.4825, 0.1446, 0.6967], ["O", 0.3432, 0.6547, 0.9578], ["Ga", 0.9974, 0.0373, 0.8832], ["O", 0.4704, 0.275, 0.8588], ["Ga", 0.4687, 0.6394, 0.8361], ["Ga", 0.3161, 0.7958, 0.9455], ["O", 0.1446, 0.0154, 0.9032], ["O", 0.4683, 0.487, 0.9625], ["O", 0.4547, 0.4847, 0.6505], ["Ga", 0.9718, 0.6694, 0.773], ["Nb", 0.7586, 0.3098, 0.9324], ["O", 0.7842, 0.55, 0.7673], ["Ga", 0.9168, 0.9085, 0.7356], ["O", 0.8272, 0.8684, 0.6981], ["O", 0.0055, 0.2365, 0.7024], ["O", 0.9921, 0.4637, 0.6511], ["O", 0.7254, 0.5574, 0.7024], ["Ga", 0.6935, 0.7144, 0.887], ["O", 0.3337, 0.6918, 0.8532], ["Ga", 0.3746, 0.5692, 0.6815], ["Nb", 0.3763, 0.5017, 0.9307], ["Ga", 0.708, 0.6951, 0.6762], ["O", 0.1925, 0.8737, 0.8538], ["O", 0.9729, 0.4891, 0.958], ["O", 0.2957, 0.8416, 0.6983], ["Ga", 0.358, 0.028, 0.7908], ["O", 0.0408, 0.1652, 0.9141], ["O", 0.02, 0.0049, 0.9603], ["Ga", 0.0661, 0.8891, 0.8287], ["O", 0.7974, 0.293, 0.6955], ["Ga", 0.3507, 0.8602, 0.844], ["O", 0.4604, 0.9649, 0.9619], ["O", 0.1601, 0.1725, 0.8573], ["Ga", 0.8504, 0.8607, 0.945], ["O", 0.0677, 0.0868, 0.7425], ["O", 0.5508, 0.687, 0.6974], ["O", 0.9364, 0.493, 0.7267], ["Ga", 0.2069, 0.8681, 0.7306], ["O", 0.1753, 0.3359, 0.958], ["O", 0.5005, 0.0323, 0.6499], ["Ga", 0.19, 0.6852, 0.6727], ["O", 0.2036, 0.5533, 0.6978], ["O", 0.6662, 0.3243, 0.9642], ["O", 0.6927, 0.8245, 0.6486], ["Ga", 0.1726, 0.1398, 0.9351], ["Ga", 0.3401, 0.4508, 0.774], ["O", 0.6198, 0.6425, 0.8124], ["O", 0.6957, 0.3401, 0.6526], ["Ga", 0.6472, 0.855, 0.7216], ["Ga", 0.7541, 0.5999, 0.824], ["O", 0.9164, 0.3233, 0.9056], ["Nb", 0.8422, 0.4934, 0.6833], ["O", 0.3571, 0.0172, 0.7508], ["O", 0.377, 0.6168, 0.7974], ["O", 0.3187, 0.2562, 0.7491], ["Ga", 0.6476, 0.1626, 0.6729], ["O", 0.7584, 0.6135, 0.8653], ["O", 0.6939, 0.0185, 0.6951], ["O", 0.5147, 0.1802, 0.8016], ["O", 0.3312, 0.3227, 0.9123], ["O", 0.9381, 0.7292, 0.809], ["Ga", 0.7765, 0.9294, 0.8393], ["Ga", 0.9738, 0.6428, 0.9419], ["Ga", 0.1681, 0.8705, 0.8943], ["Nb", 0.3187, 0.0063, 0.6745], ["O", 0.7976, 0.4846, 0.9162], ["O", 0.3235, 0.1386, 0.9562], ["O", 0.8586, 0.6999, 0.9595], ["O", 0.2034, 0.0125, 0.7016], ["Ga", 0.0246, 0.3025, 0.9335], ["Ga", 0.829, 0.9898, 0.6671], ["O", 0.9773, 0.5037, 0.7836], ["Nb", 0.5858, 0.2235, 0.8409], ["O", 0.2622, 0.3103, 0.8012]]}, "structure_after_r2scan": {"lattice_angstrom": [[9.567, 5.524, 0.0], [-9.567, 5.524, 0.0], [0.0, 0.0, 46.0]], "sites_fractional": [["Ga", 0.9978, 0.4967, 0.6106], ["Ga", 0.1682, 0.8356, 0.609], ["Ga", 0.9994, 0.0044, 0.6119], ["Ga", 0.1641, 0.3341, 0.6065], ["Ga", 0.3331, 0.6671, 0.6113], ["Ga", 0.3333, 0.1673, 0.6069], ["Ga", 0.4976, 0.5032, 0.6107], ["Ga", 0.6683, 0.8327, 0.6097], ["Ga", 0.5009, 0.0044, 0.6106], ["Ga", 0.6713, 0.339, 0.6126], ["Ga", 0.8303, 0.6656, 0.6122], ["Ga", 0.8316, 0.1651, 0.6083], ["N", 0.1652, 0.6653, 0.597], ["N", 0.335, 0.0019, 0.595], ["N", 0.1665, 0.1672, 0.5949], ["N", 0.3327, 0.503, 0.5954], ["N", 0.5001, 0.8357, 0.5975], ["N", 0.5033, 0.3374, 0.5973], ["N", 0.665, 0.6649, 0.5962], ["N", 0.8321, 0.9999, 0.5952], ["N", 0.6669, 0.1708, 0.5965], ["N", 0.8354, 0.5028, 0.5968], ["N", 0.9984, 0.8343, 0.5978], ["N", 0.9969, 0.3327, 0.595], ["Ga", 0.1664, 0.6659, 0.5541], ["Ga", 0.3339, 0.0, 0.553], ["Ga", 0.1658, 0.1658, 0.553], ["Ga", 0.3341, 0.5013, 0.5533], ["Ga", 0.5001, 0.8338, 0.5543], ["Ga", 0.5018, 0.3349, 0.5541], ["Ga", 0.6667, 0.6663, 0.5539], ["Ga", 0.8334, 0.9999, 0.5534], ["Ga", 0.6665, 0.1676, 0.554], ["Ga", 0.8336, 0.5006, 0.5543], ["Ga", 0.999, 0.8333, 0.5546], ["Ga", 0.9991, 0.3335, 0.5529], ["N", 0.0, 0.5, 0.5396], ["N", 0.1667, 0.8333, 0.5396], ["N", 0.0, 0.0, 0.5396], ["N", 0.1667, 0.3333, 0.5396], ["N", 0.3333, 0.6667, 0.5396], ["N", 0.3333, 0.1667, 0.5396], ["N", 0.5, 0.5, 0.5396], ["N", 0.6667, 0.8333, 0.5396], ["N", 0.5, 0.0, 0.5396], ["N", 0.6667, 0.3333, 0.5396], ["N", 0.8333, 0.6667, 0.5396], ["N", 0.8333, 0.1667, 0.5396], ["Ga", 0.0, 0.5, 0.497], ["Ga", 0.1667, 0.8333, 0.497], ["Ga", 0.0, 0.0, 0.497], ["Ga", 0.1667, 0.3333, 0.497], ["Ga", 0.3333, 0.6667, 0.497], ["Ga", 0.3333, 0.1667, 0.497], ["Ga", 0.5, 0.5, 0.497], ["Ga", 0.6667, 0.8333, 0.497], ["Ga", 0.5, 0.0, 0.497], ["Ga", 0.6667, 0.3333, 0.497], ["Ga", 0.8333, 0.6667, 0.497], ["Ga", 0.8333, 0.1667, 0.497], ["N", 0.1667, 0.6667, 0.4831], ["N", 0.3333, 1.0, 0.4831], ["N", 0.1667, 0.1667, 0.4831], ["N", 0.3333, 0.5, 0.4831], ["N", 0.5, 0.8333, 0.4831], ["N", 0.5, 0.3333, 0.4831], ["N", 0.6667, 0.6667, 0.4831], ["N", 0.8333, 1.0, 0.4831], ["N", 0.6667, 0.1667, 0.4831], ["N", 0.8333, 0.5, 0.4831], ["N", 0.0, 0.8333, 0.4831], ["N", 1.0, 0.3333, 0.4831], ["Ga", 0.1667, 0.6667, 0.4406], ["Ga", 0.3333, 1.0, 0.4406], ["Ga", 0.1667, 0.1667, 0.4406], ["Ga", 0.3333, 0.5, 0.4406], ["Ga", 0.5, 0.8333, 0.4406], ["Ga", 0.5, 0.3333, 0.4406], ["Ga", 0.6667, 0.6667, 0.4406], ["Ga", 0.8333, 1.0, 0.4406], ["Ga", 0.6667, 0.1667, 0.4406], ["Ga", 0.8333, 0.5, 0.4406], ["Ga", 0.0, 0.8333, 0.4406], ["Ga", 1.0, 0.3333, 0.4406], ["N", 0.0, 0.5, 0.4267], ["N", 0.1667, 0.8333, 0.4267], ["N", 0.0, 0.0, 0.4267], ["N", 0.1667, 0.3333, 0.4267], ["N", 0.3333, 0.6667, 0.4267], ["N", 0.3333, 0.1667, 0.4267], ["N", 0.5, 0.5, 0.4267], ["N", 0.6667, 0.8333, 0.4267], ["N", 0.5, 0.0, 0.4267], ["N", 0.6667, 0.3333, 0.4267], ["N", 0.8333, 0.6667, 0.4267], ["N", 0.8333, 0.1667, 0.4267], ["Ga", 0.0, 0.5, 0.3841], ["Ga", 0.1667, 0.8333, 0.3841], ["Ga", 0.0, 0.0, 0.3841], ["Ga", 0.1667, 0.3333, 0.3841], ["Ga", 0.3333, 0.6667, 0.3841], ["Ga", 0.3333, 0.1667, 0.3841], ["Ga", 0.5, 0.5, 0.3841], ["Ga", 0.6667, 0.8333, 0.3841], ["Ga", 0.5, 0.0, 0.3841], ["Ga", 0.6667, 0.3333, 0.3841], ["Ga", 0.8333, 0.6667, 0.3841], ["Ga", 0.8333, 0.1667, 0.3841], ["N", 0.1667, 0.6667, 0.3702], ["N", 0.3333, 1.0, 0.3702], ["N", 0.1667, 0.1667, 0.3702], ["N", 0.3333, 0.5, 0.3702], ["N", 0.5, 0.8333, 0.3702], ["N", 0.5, 0.3333, 0.3702], ["N", 0.6667, 0.6667, 0.3702], ["N", 0.8333, 1.0, 0.3702], ["N", 0.6667, 0.1667, 0.3702], ["N", 0.8333, 0.5, 0.3702], ["N", 0.0, 0.8333, 0.3702], ["N", 1.0, 0.3333, 0.3702], ["H", 0.3333, 1.0, 0.348], ["H", 0.1667, 0.1667, 0.348], ["H", 0.3333, 0.5, 0.348], ["H", 0.5, 0.8333, 0.348], ["H", 0.6667, 0.6667, 0.348], ["H", 0.6667, 0.1667, 0.348], ["H", 0.8333, 0.5, 0.348], ["H", 0.0, 0.8333, 0.348], ["H", 1.0, 0.3333, 0.348], ["Ga", 0.9974, 0.4974, 0.9985], ["Ga", 0.1633, 0.8271, 0.9997], ["Ga", 0.0047, 0.0028, 0.0005], ["Ga", 0.1676, 0.3341, 0.999], ["Ga", 0.3361, 0.6617, 0.9998], ["Ga", 0.3342, 0.1632, 0.9983], ["Ga", 0.4986, 0.498, 0.0011], ["Ga", 0.6699, 0.8345, 0.9987], ["Ga", 0.4973, 0.9947, 0.0012], ["Ga", 0.6671, 0.3333, 0.0034], ["Ga", 0.8334, 0.6686, 0.9999], ["Ga", 0.832, 0.1679, 0.9982], ["N", 0.1675, 0.662, 0.0134], ["N", 0.3295, 0.9965, 0.0136], ["N", 0.1721, 0.1696, 0.0131], ["N", 0.3313, 0.497, 0.0145], ["N", 0.5015, 0.83, 0.0137], ["N", 0.4967, 0.3295, 0.014], ["N", 0.6664, 0.6652, 0.0138], ["N", 0.8371, 0.0045, 0.0134], ["N", 0.6649, 0.162, 0.0141], ["N", 0.8348, 0.503, 0.0143], ["N", 0.0016, 0.8338, 0.0142], ["N", 0.0, 0.3329, 0.013], ["Ga", 0.1667, 0.6657, 0.0559], ["Ga", 0.3323, 0.9997, 0.0562], ["Ga", 0.1678, 0.1675, 0.0559], ["Ga", 0.3324, 0.4996, 0.0566], ["Ga", 0.5004, 0.8325, 0.0562], ["Ga", 0.4985, 0.3325, 0.0565], ["Ga", 0.667, 0.6669, 0.0562], ["Ga", 0.8337, 0.001, 0.0558], ["Ga", 0.667, 0.1653, 0.0565], ["Ga", 0.8346, 0.5016, 0.0565], ["Ga", 0.0004, 0.8335, 0.0564], ["Ga", 0.0, 0.3334, 0.0557], ["N", 0.0, 0.5, 0.0704], ["N", 0.1667, 0.8333, 0.0704], ["N", 0.0, 0.0, 0.0704], ["N", 0.1667, 0.3333, 0.0704], ["N", 0.3333, 0.6667, 0.0704], ["N", 0.3333, 0.1667, 0.0704], ["N", 0.5, 0.5, 0.0704], ["N", 0.6667, 0.8333, 0.0704], ["N", 0.5, 0.0, 0.0704], ["N", 0.6667, 0.3333, 0.0704], ["N", 0.8333, 0.6667, 0.0704], ["N", 0.8333, 0.1667, 0.0704], ["Ga", 0.0, 0.5, 0.1129], ["Ga", 0.1667, 0.8333, 0.1129], ["Ga", 0.0, 0.0, 0.1129], ["Ga", 0.1667, 0.3333, 0.1129], ["Ga", 0.3333, 0.6667, 0.1129], ["Ga", 0.3333, 0.1667, 0.1129], ["Ga", 0.5, 0.5, 0.1129], ["Ga", 0.6667, 0.8333, 0.1129], ["Ga", 0.5, 0.0, 0.1129], ["Ga", 0.6667, 0.3333, 0.1129], ["Ga", 0.8333, 0.6667, 0.1129], ["Ga", 0.8333, 0.1667, 0.1129], ["N", 0.1667, 0.6667, 0.1268], ["N", 0.3333, 1.0, 0.1268], ["N", 0.1667, 0.1667, 0.1268], ["N", 0.3333, 0.5, 0.1268], ["N", 0.5, 0.8333, 0.1268], ["N", 0.5, 0.3333, 0.1268], ["N", 0.6667, 0.6667, 0.1268], ["N", 0.8333, 1.0, 0.1268], ["N", 0.6667, 0.1667, 0.1268], ["N", 0.8333, 0.5, 0.1268], ["N", 0.0, 0.8333, 0.1268], ["N", 1.0, 0.3333, 0.1268], ["Ga", 0.1667, 0.6667, 0.1694], ["Ga", 0.3333, 1.0, 0.1694], ["Ga", 0.1667, 0.1667, 0.1694], ["Ga", 0.3333, 0.5, 0.1694], ["Ga", 0.5, 0.8333, 0.1694], ["Ga", 0.5, 0.3333, 0.1694], ["Ga", 0.6667, 0.6667, 0.1694], ["Ga", 0.8333, 1.0, 0.1694], ["Ga", 0.6667, 0.1667, 0.1694], ["Ga", 0.8333, 0.5, 0.1694], ["Ga", 0.0, 0.8333, 0.1694], ["Ga", 1.0, 0.3333, 0.1694], ["N", 0.0, 0.5, 0.1833], ["N", 0.1667, 0.8333, 0.1833], ["N", 0.0, 0.0, 0.1833], ["N", 0.1667, 0.3333, 0.1833], ["N", 0.3333, 0.6667, 0.1833], ["N", 0.3333, 0.1667, 0.1833], ["N", 0.5, 0.5, 0.1833], ["N", 0.6667, 0.8333, 0.1833], ["N", 0.5, 0.0, 0.1833], ["N", 0.6667, 0.3333, 0.1833], ["N", 0.8333, 0.6667, 0.1833], ["N", 0.8333, 0.1667, 0.1833], ["Ga", 0.0, 0.5, 0.2258], ["Ga", 0.1667, 0.8333, 0.2258], ["Ga", 0.0, 0.0, 0.2258], ["Ga", 0.1667, 0.3333, 0.2258], ["Ga", 0.3333, 0.6667, 0.2258], ["Ga", 0.3333, 0.1667, 0.2258], ["Ga", 0.5, 0.5, 0.2258], ["Ga", 0.6667, 0.8333, 0.2258], ["Ga", 0.5, 0.0, 0.2258], ["Ga", 0.6667, 0.3333, 0.2258], ["Ga", 0.8333, 0.6667, 0.2258], ["Ga", 0.8333, 0.1667, 0.2258], ["N", 0.1667, 0.6667, 0.2398], ["N", 0.3333, 1.0, 0.2398], ["N", 0.1667, 0.1667, 0.2398], ["N", 0.3333, 0.5, 0.2398], ["N", 0.5, 0.8333, 0.2398], ["N", 0.5, 0.3333, 0.2398], ["N", 0.6667, 0.6667, 0.2398], ["N", 0.8333, 1.0, 0.2398], ["N", 0.6667, 0.1667, 0.2398], ["N", 0.8333, 0.5, 0.2398], ["N", 0.0, 0.8333, 0.2398], ["N", 1.0, 0.3333, 0.2398], ["H", 0.3333, 1.0, 0.2619], ["H", 0.1667, 0.1667, 0.2619], ["H", 0.3333, 0.5, 0.2619], ["H", 0.5, 0.8333, 0.2619], ["H", 0.6667, 0.6667, 0.2619], ["H", 0.6667, 0.1667, 0.2619], ["H", 0.8333, 0.5, 0.2619], ["H", 0.0, 0.8333, 0.2619], ["H", 1.0, 0.3333, 0.2619], ["O", 0.1917, 0.0241, 0.7998], ["Ga", 0.8803, 0.5506, 0.8791], ["Ga", 0.3092, 0.3184, 0.6613], ["O", 0.0353, 0.8296, 0.7458], ["O", 0.3325, 0.9057, 0.9124], ["O", 0.3143, 0.3844, 0.6975], ["O", 0.5159, 0.5611, 0.7576], ["O", 0.6304, 0.7894, 0.8584], ["O", 0.2151, 0.8561, 0.6481], ["O", 0.717, 0.9364, 0.8025], ["O", 0.8346, 0.1624, 0.6495], ["O", 0.1523, 0.7833, 0.9596], ["O", 0.9422, 0.9186, 0.8486], ["O", 0.8622, 0.0837, 0.8655], ["O", 0.588, 0.181, 0.9154], ["O", 0.7482, 0.7682, 0.749], ["Ga", 0.1643, 0.1536, 0.7783], ["O", 0.6965, 0.8465, 0.9601], ["O", 0.5385, 0.6149, 0.908], ["Ga", 0.1215, 0.5395, 0.7353], ["Ga", 0.9117, 0.4386, 0.8195], ["O", 0.8099, 0.0214, 0.7454], ["O", 0.3549, 0.8792, 0.8031], ["Ga", 0.4467, 0.2127, 0.7337], ["O", 0.0723, 0.3709, 0.8509], ["Ga", 0.3655, 0.7638, 0.7753], ["Ga", 0.8308, 0.1744, 0.722], ["O", 0.3196, 0.1672, 0.6482], ["O", 0.8378, 0.2044, 0.958], ["O", 0.2059, 0.7205, 0.7536], ["O", 0.1585, 0.3328, 0.647], ["Ga", 0.6623, 0.5527, 0.7414], ["O", 0.5127, 0.0476, 0.851], ["Ga", 0.8271, 0.1223, 0.7869], ["O", 0.8272, 0.2409, 0.8193], ["O", 0.3584, 0.4813, 0.8554], ["Ga", 0.1176, 0.2613, 0.8283], ["Ga", 0.3363, 0.3147, 0.8716], ["O", 0.7359, 0.4325, 0.8198], ["O", 0.8043, 0.2376, 0.7582], ["Ga", 0.6215, 0.7481, 0.7785], ["O", 0.3263, 0.6662, 0.6517], ["O", 0.8494, 0.8609, 0.905], ["O", 0.5286, 0.8237, 0.7545], ["Ga", 0.4288, 0.0754, 0.9356], ["O", 0.2387, 0.536, 0.9079], ["Ga", 0.8027, 0.4043, 0.757], ["O", 0.0169, 0.6613, 0.6822], ["Ga", 0.8865, 0.2597, 0.8671], ["O", 0.1868, 0.4235, 0.7503], ["O", 0.7956, 0.63, 0.6516], ["O", 0.0293, 0.6981, 0.9032], ["Ga", 0.174, 0.2783, 0.7245], ["O", 0.7553, 0.3177, 0.8678], ["O", 0.9961, 0.0302, 0.6503], ["O", 0.999, 0.5533, 0.8512], ["O", 0.002, 0.1413, 0.7993], ["Ga", 0.0008, 0.3159, 0.6661], ["O", 0.6199, 0.3562, 0.7416], ["Ga", 0.2186, 0.5317, 0.8686], ["O", 0.49, 0.1573, 0.6969], ["O", 0.345, 0.6561, 0.9585], ["Ga", 0.0009, 0.0389, 0.883], ["O", 0.4812, 0.2925, 0.8594], ["Ga", 0.4767, 0.649, 0.836], ["Ga", 0.3154, 0.7933, 0.9447], ["O", 0.1482, 0.018, 0.9033], ["O", 0.464, 0.4881, 0.9623], ["O", 0.4587, 0.4933, 0.6507], ["Ga", 0.9831, 0.6819, 0.7725], ["Nb", 0.7562, 0.3134, 0.9319], ["O", 0.7929, 0.5659, 0.7679], ["Ga", 0.92, 0.9212, 0.7362], ["O", 0.8302, 0.8793, 0.6987], ["O", 0.0088, 0.2487, 0.7029], ["O", 0.9904, 0.4667, 0.6512], ["O", 0.7313, 0.5694, 0.7028], ["Ga", 0.6999, 0.7169, 0.8863], ["O", 0.3436, 0.7058, 0.8519], ["Ga", 0.3789, 0.5797, 0.6825], ["Nb", 0.3806, 0.5102, 0.9295], ["Ga", 0.7116, 0.7033, 0.6768], ["O", 0.2001, 0.8836, 0.8536], ["O", 0.9661, 0.4875, 0.9585], ["O", 0.2984, 0.8561, 0.6991], ["Ga", 0.3668, 0.0441, 0.7911], ["O", 0.0386, 0.1614, 0.9141], ["O", 0.02, 0.0066, 0.9603], ["Ga", 0.0745, 0.9, 0.8286], ["O", 0.8011, 0.3045, 0.6959], ["Ga", 0.3617, 0.8753, 0.844], ["O", 0.4581, 0.964, 0.9617], ["O", 0.166, 0.178, 0.8573], ["Ga", 0.8519, 0.8608, 0.9448], ["O", 0.0731, 0.0985, 0.7426], ["O", 0.5551, 0.6967, 0.698], ["O", 0.9402, 0.5048, 0.7269], ["Ga", 0.2125, 0.8876, 0.731], ["O", 0.167, 0.329, 0.958], ["O", 0.5028, 0.0413, 0.6503], ["Ga", 0.1995, 0.7, 0.6737], ["O", 0.2142, 0.5721, 0.6997], ["O", 0.6636, 0.3229, 0.9642], ["O", 0.6962, 0.831, 0.6491], ["Ga", 0.175, 0.1432, 0.935], ["Ga", 0.3459, 0.4595, 0.7738], ["O", 0.6275, 0.6511, 0.8122], ["O", 0.6981, 0.3471, 0.6527], ["Ga", 0.6513, 0.8667, 0.7219], ["Ga", 0.7641, 0.6101, 0.8225], ["O", 0.9166, 0.3206, 0.9073], ["Nb", 0.8474, 0.5032, 0.6832], ["O", 0.3642, 0.0336, 0.7512], ["O", 0.3904, 0.633, 0.7968], ["O", 0.3238, 0.2707, 0.7496], ["Ga", 0.6512, 0.1726, 0.6734], ["O", 0.7661, 0.619, 0.8642], ["O", 0.6971, 0.0295, 0.696], ["O", 0.5201, 0.1978, 0.8025], ["O", 0.3275, 0.3279, 0.9118], ["O", 0.9503, 0.7396, 0.8088], ["Ga", 0.7818, 0.937, 0.8392], ["Ga", 0.9733, 0.6425, 0.9414], ["Ga", 0.1692, 0.8719, 0.8939], ["Nb", 0.3255, 0.0205, 0.6743], ["O", 0.7997, 0.4892, 0.916], ["O", 0.324, 0.1396, 0.9562], ["O", 0.8598, 0.7008, 0.9596], ["O", 0.2177, 0.0342, 0.7026], ["Ga", 0.0049, 0.2776, 0.9362], ["Ga", 0.8321, 0.9969, 0.6672], ["O", 0.9838, 0.5129, 0.7831], ["Nb", 0.5941, 0.2393, 0.8412], ["O", 0.2638, 0.322, 0.8014]]}, "definitions": "The barrier for holes is the channel's valence edge less the insulator's, and that for electrons is the insulator's conduction edge less the channel's. By our own rule, the glass's valence edge passes over one filled level for every 20 anions, which in oxides usually puts it 0.2 to 0.7 eV under the highest, and with nitrogen can put it further. Its conduction edge passes over up to as many empty levels that are spread over fewer than ten atoms.", "run_times": ["r²SCAN and HSE06 on the channel's crystal (4 atoms): 11 s on 16 vCPUs (Intel Xeon).", "melt, quench and vibrations of the glass with PET-MAD, 6 runs (120 atoms): 2,551 to 3,313 s each on 4 vCPUs (AMD EPYC).", "r²SCAN relaxation of the glass in the DFT code, 6 runs (120 atoms): 232 to 789 s each on 16 vCPUs (AMD EPYC, Intel Xeon).", "levels of the glass in the DFT code, once with HSE06 and twice with dielectric-dependent PBE0, 6 runs (120 atoms): 422 to 808 s each on 16 vCPUs (AMD EPYC, Intel Xeon).", "melt and quench of the insulator on the channel with PET-MAD, 10 runs (302 atoms): 739 to 1,854 s each on 16 vCPUs (AMD EPYC, Intel Xeon).", "r²SCAN relaxation of the stack in the DFT code, 10 runs (392 atoms): 300 to 1,055 s each on 16 vCPUs (AMD EPYC, Intel Xeon)."]}